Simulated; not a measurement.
{"material": "amorphous SiO₂/largely crystalline HfO₂ with an oxide layer of 50% Ce and 50% Sc", "family": "dipole layers between amorphous silica and largely crystalline hafnia", "design": {"dopant": "Sc", "codopant": "Ce", "share": 50}, "added_cations_1e14_per_cm2": {"Ce": 3.63, "Sc": 3.63}, "method": "Learned potentials made this structure. NEP89 quenched the two films, and PET-MAD relaxed them, and then, with every mass set to 25 u, melted the middle of the stack at 5000 K, held it at 3200 K for 4.5 ps, cooled it to 1400 K in 9 ps and then to 100 K, and relaxed it. r²SCAN at 500 eV (PAW, Γ point, dipole correction) then relaxed it for up to 12 steps, towards 0.12 eV/Å. Atoms tagged 0 stayed where the potentials put them, and those tagged 2 moved as one body. The undoped stacks' and crystalline oxides' values were calculated beforehand in the DFT code, with the same PAW files. A threshold shift is the vacuum step of a blank, which is the same stack with a layer of HfO₂, less this stack's.", "check_against_measurements": "This method missed its check: for six elements, differences between mean shifts were 0.32 V off, where 0.25 was allowed and predicting no change gives 0.44. That supports a large change's direction, and not its size. The other quantities are unchecked. No measured shift was compared for Ce. Measured with Sc alone, in other stacks: −0.05 V for a whole film of its oxide, with fixed charge taken out (Adachi et al., ECS Transactions 11(4), 157, 2007).", "limits": "There is no silicon channel, gate metal or fixed charge, and the layer was put at the interface by hand. The potentials have no explicit long-range electrostatics. PET-MAD's energies favour large dipoles more than r²SCAN's do, so it probably exaggerates differences between layers. The slab's free faces can set its gap. The melt's height is fixed by an assumed volume for each oxide, which the added thickness mostly repeats.", "note": "This is one small glass. Its step scatters from glass to glass by 0.6 to 1.2 V, depending on the layer, so only the mean of many is a prediction. A state's shares are as the DFT code divides it among the atoms, and another division would give other shares.", "zero_of_the_shifts": "The blank only adds HfO₂ to HfO₂, which should shift nothing, yet its vacuum step lies 0.26 ± 0.05 V from that of the stack with no layer, for an unknown cause. So the zero of these shifts is unsure by about that much, and those from the blank were mostly more negative than the measured ones.", "threshold_shift_of_all_cells_V": {"mean": -0.417, "standard_error": 0.062, "cells": 126, "mean_from_the_stack_with_no_layer": -0.152}, "r2SCAN": {"vacuum_step_hafnia_less_silica_eV": -1.459, "slab_gap_eV": 1.653, "highest_filled_state_shares": {"O": 0.96, "Si": 0.0, "Hf": 0.04, "Ce": 0.0, "Sc": 0.0}, "lowest_empty_state_shares": {"O": 0.04, "Si": 0.0, "Hf": 0.0, "Ce": 0.96, "Sc": 0.0}, "threshold_shift_V": -0.181, "largest_force_left_eV_per_angstrom": 0.103, "dopants": {"Ce": {"effective_coordination_number": 4.94, "oxygen_bond_angstrom": 2.225, "share_of_its_oxygens_on_Si": 0.44, "share_of_its_oxygens_on_Hf": 0.56}, "Sc": {"effective_coordination_number": 4.9, "oxygen_bond_angstrom": 2.075, "share_of_its_oxygens_on_Si": 0.41, "share_of_its_oxygens_on_Hf": 0.53}}, "Si_O_Si_bridges": 41, "oxygens_on_one_Si": 14, "O_O_bonds": 0}, "HSE06_on_that_structure": {"vacuum_step_hafnia_less_silica_eV": -1.582, "slab_gap_eV": 3.177}, "structure_from_the_learned_potentials": {"cell_angstrom": [10.5, 10.5, 29.0], "elements": "O O Si O Si O Si O O O O Si O Si O O Si O O O O O O Si O O O O Si O O O Si Si Si O O Si O O Si O Si O O Si Si O O Si O Si Si O Si Si O O O O O O O O O O O Si O O Si Si O O Hf Hf O O O Hf Hf O O O O Hf Hf O Hf O Hf Hf O O O O O O O Hf Hf O O O O O O O O O Hf Hf O O O Hf Hf O O Hf O Hf O O O O Hf O Hf Hf O Hf Hf O O O O O Hf O Hf O O O O Ce O O O O Sc O O O Ce O O Sc Ce O Sc O Ce Sc O O", "tags": "0000110011101101010100000011000010000101101100111010111101000110010010101112212211121221222121112122111121111221121212222122211122211222121212211111111111111111111111", "positions_angstrom": [[2.664, 7.051, 7.534], [5.564, 3.476, 8.005], [6.219, 0.589, 7.035], [2.446, 10.055, 8.945], [2.982, 5.827, 16.39], [6.384, 2.098, 10.56], [6.163, 3.412, 6.504], [1.375, 8.033, 5.501], [6.722, 10.09, 10.245], [6.823, 6.546, 10.142], [0.024, 7.5, 12.214], [8.824, 4.387, 7.323], [1.678, 9.12, 14.078], [5.067, 2.407, 11.468], [7.292, 1.156, 8.147], [0.804, 5.399, 10.827], [5.41, 6.345, 6.011], [4.249, 7.01, 9.938], [6.736, 7.254, 5.702], [1.295, 0.027, 16.575], [0.376, 8.959, 7.752], [8.032, 5.595, 8.002], [9.531, 3.603, 8.563], [0.558, 3.048, 8.585], [3.46, 4.846, 8.583], [6.916, 9.828, 6.3], [3.99, 1.201, 11.694], [4.403, 3.529, 10.49], [0.179, 8.973, 6.154], [4.008, 6.889, 5.317], [3.392, 2.081, 8.605], [5.607, 4.732, 5.687], [0.757, 3.9, 11.423], [7.649, 8.38, 6.493], [3.836, 6.4, 8.461], [9.908, 4.815, 6.182], [5.872, 1.86, 6.038], [9.615, 10.472, 11.213], [5.21, 6.528, 7.61], [1.383, 7.768, 9.929], [9.056, 3.862, 13.509], [7.77, 8.082, 8.103], [5.504, 6.916, 11.019], [0.005, 9.907, 10.025], [9.162, 8.438, 5.855], [3.307, 0.58, 7.983], [7.994, 6.803, 9.07], [7.749, 4.805, 13.454], [8.639, 2.428, 14.229], [0.934, 4.253, 6.076], [1.888, 3.652, 12.536], [4.21, 3.451, 8.869], [7.302, 1.038, 9.788], [6.548, 0.156, 12.96], [1.111, 9.159, 9.15], [6.852, 9.6, 11.798], [0.987, 2.714, 5.455], [5.206, 5.88, 12.24], [1.383, 4.032, 7.606], [1.86, 5.415, 5.443], [4.829, 0.07, 7.731], [1.012, 2.927, 10.125], [8.772, 1.158, 10.501], [2.594, 0.757, 6.528], [7.766, 3.491, 6.523], [5.518, 2.884, 12.981], [0.278, 0.039, 5.648], [2.464, 6.873, 5.914], [5.894, 8.295, 11.835], [0.528, 1.597, 7.836], [0.251, 6.903, 10.744], [1.073, 1.298, 6.307], [6.852, 7.264, 15.786], [9.776, 3.607, 12.071], [8.749, 5.391, 19.44], [2.376, 8.808, 23.262], [0.906, 8.811, 21.869], [7.654, 5.278, 17.447], [8.877, 8.819, 21.662], [2.378, 1.806, 23.262], [8.484, 8.687, 19.53], [9.534, 9.055, 17.826], [7.365, 6.892, 19.435], [1.23, 0.06, 23.683], [4.413, 7.088, 19.791], [2.377, 5.304, 23.26], [10.294, 3.558, 22.146], [10.035, 10.473, 20.062], [7.631, 5.31, 23.246], [3.675, 7.057, 23.632], [5.04, 7.059, 22.156], [3.804, 1.798, 19.598], [3.674, 0.057, 23.637], [7.654, 3.564, 19.444], [1.598, 6.444, 15.767], [4.45, 9.587, 17.692], [8.877, 1.809, 21.664], [7.803, 1.811, 17.601], [0.909, 5.307, 21.863], [5.038, 0.058, 22.159], [3.812, 5.104, 19.486], [9.542, 7.636, 15.124], [4.916, 0.057, 20.035], [2.396, 0.313, 19.48], [3.623, 8.812, 21.676], [10.123, 3.608, 19.993], [9.847, 7.123, 20.055], [6.28, 3.312, 15.586], [2.479, 3.356, 19.461], [6.152, 8.81, 21.863], [5.041, 3.558, 22.156], [0.871, 3.723, 18.324], [10.186, 5.331, 17.962], [6.155, 1.807, 21.87], [3.458, 4.708, 15.277], [10.296, 7.059, 22.145], [3.613, 9.002, 19.451], [8.928, 7.062, 23.614], [6.484, 0.056, 23.681], [7.63, 8.81, 23.248], [8.88, 5.311, 21.661], [6.222, 6.802, 17.566], [1.23, 3.559, 23.683], [8.926, 0.061, 23.625], [3.626, 1.805, 21.676], [1.399, 1.868, 14.413], [0.742, 10.095, 18.453], [5.1, 1.95, 18.018], [7.632, 1.808, 23.252], [10.292, 0.061, 22.149], [3.675, 3.554, 23.632], [6.258, 0.217, 17.906], [8.792, 1.807, 19.472], [6.155, 5.31, 21.862], [6.485, 3.562, 23.677], [1.233, 7.056, 23.678], [5.184, 5.017, 18.032], [8.925, 3.56, 23.617], [10.278, 8.839, 13.651], [3.626, 5.305, 21.676], [6.574, 3.501, 17.618], [0.908, 1.81, 21.867], [6.486, 7.06, 23.676], [7.56, 0.141, 19.535], [4.122, 6.989, 16.542], [2.498, 0.603, 13.086], [10.2, 4.627, 14.423], [3.749, 0.045, 14.738], [6.749, 0.07, 15.94], [4.893, 3.531, 20.127], [8.084, 8.872, 16.077], [0.145, 0.156, 12.452], [9.389, 6.932, 9.859], [8.54, 9.381, 11.923], [5.735, 4.881, 14.054], [2.52, 5.244, 17.871], [2.038, 8.532, 18.302], [6.727, 1.482, 14.416], [10.218, 1.479, 15.774], [0.88, 3.414, 16.367], [10.168, 5.974, 15.98], [9.317, 10.205, 14.958], [2.953, 9.097, 15.997], [1.716, 3.883, 14.5], [10.463, 1.74, 18.184], [6.984, 8.749, 17.924]]}, "structure_after_r2SCAN": {"cell_angstrom": [10.5, 10.5, 29.0], "elements": "O O Si O Si O Si O O O O Si O Si O O Si O O O O O O Si O O O O Si O O O Si Si Si O O Si O O Si O Si O O Si Si O O Si O Si Si O Si Si O O O O O O O O O O O Si O O Si Si O O Hf Hf O O O Hf Hf O O O O Hf Hf O Hf O Hf Hf O O O O O O O Hf Hf O O O O O O O O O Hf Hf O O O Hf Hf O O Hf O Hf O O O O Hf O Hf Hf O Hf Hf O O O O O Hf O Hf O O O O Ce O O O O Sc O O O Ce O O Sc Ce O Sc O Ce Sc O O", "tags": "0000110011101101010100000011000010000101101100111010111101000110010010101112212211121221222121112122111121111221121212222122211122211222121212211111111111111111111111", "positions_angstrom": [[2.664, 7.051, 7.534], [5.564, 3.476, 8.005], [6.219, 0.589, 7.035], [2.446, 10.055, 8.945], [2.867, 5.752, 16.126], [6.404, 2.143, 10.526], [6.163, 3.412, 6.504], [1.375, 8.033, 5.501], [6.695, 10.097, 10.17], [6.804, 6.505, 10.125], [0.008, 7.311, 12.146], [8.824, 4.387, 7.323], [1.558, 9.01, 13.84], [5.086, 2.443, 11.426], [7.292, 1.156, 8.147], [0.701, 5.371, 10.427], [5.41, 6.345, 6.011], [4.229, 7.025, 9.932], [6.736, 7.254, 5.702], [1.231, -0.006, 16.186], [0.376, 8.959, 7.752], [8.032, 5.595, 8.002], [9.531, 3.603, 8.563], [0.558, 3.048, 8.585], [3.46, 4.846, 8.583], [6.916, 9.828, 6.3], [4.037, 1.197, 11.54], [4.412, 3.571, 10.48], [0.179, 8.973, 6.154], [4.008, 6.889, 5.317], [3.392, 2.081, 8.605], [5.607, 4.732, 5.687], [0.739, 3.994, 11.259], [7.649, 8.38, 6.493], [3.836, 6.4, 8.461], [9.908, 4.815, 6.182], [5.872, 1.86, 6.038], [9.58, 10.503, 11.174], [5.21, 6.528, 7.61], [1.384, 7.812, 9.936], [8.989, 3.776, 13.301], [7.77, 8.082, 8.103], [5.487, 6.887, 10.993], [0.084, 9.988, 10.06], [9.162, 8.438, 5.855], [3.307, 0.58, 7.983], [7.964, 6.803, 9.054], [7.79, 4.844, 13.349], [8.514, 2.311, 13.885], [0.934, 4.253, 6.076], [1.881, 4.059, 12.358], [4.21, 3.451, 8.869], [7.282, 1.055, 9.765], [6.538, 0.146, 12.832], [1.107, 9.182, 9.137], [6.833, 9.577, 11.702], [0.987, 2.714, 5.455], [5.179, 5.875, 12.219], [1.383, 4.032, 7.606], [1.86, 5.415, 5.443], [4.829, 0.07, 7.731], [1.047, 2.869, 10.108], [8.75, 1.173, 10.464], [2.594, 0.757, 6.528], [7.766, 3.491, 6.523], [5.503, 2.889, 12.938], [0.278, 0.039, 5.648], [2.464, 6.873, 5.914], [5.884, 8.279, 11.779], [0.528, 1.597, 7.836], [0.224, 6.882, 10.621], [1.073, 1.298, 6.307], [6.604, 7.092, 15.524], [9.761, 3.658, 11.883], [8.59, 5.304, 19.074], [2.219, 8.735, 22.871], [0.748, 8.738, 21.478], [7.384, 5.203, 17.276], [8.719, 8.746, 21.27], [2.22, 1.733, 22.871], [8.323, 8.599, 19.186], [9.358, 8.961, 17.461], [7.197, 6.832, 19.182], [1.073, -0.014, 23.292], [4.264, 7.028, 19.378], [2.22, 5.231, 22.869], [10.136, 3.484, 21.756], [9.895, 10.415, 19.669], [7.473, 5.236, 22.855], [3.518, 6.984, 23.241], [4.882, 6.985, 21.765], [3.571, 1.715, 19.218], [3.516, -0.016, 23.246], [7.491, 3.494, 19.215], [1.491, 6.137, 15.315], [4.28, 9.477, 17.353], [8.719, 1.735, 21.273], [7.472, 1.742, 17.411], [0.751, 5.234, 21.472], [4.88, -0.015, 21.768], [3.586, 5.033, 19.143], [9.335, 7.54, 14.856], [4.726, -0.013, 19.643], [2.192, 0.239, 19.073], [3.465, 8.739, 21.285], [9.97, 3.502, 19.609], [9.718, 7.023, 19.644], [6.237, 3.305, 15.457], [2.287, 3.298, 19.136], [5.995, 8.736, 21.472], [4.884, 3.484, 21.765], [0.71, 3.578, 17.94], [9.973, 5.113, 17.491], [5.997, 1.733, 21.479], [3.533, 4.647, 15.115], [10.138, 6.985, 21.754], [3.397, 8.924, 19.087], [8.77, 6.988, 23.223], [6.327, -0.017, 23.29], [7.472, 8.736, 22.857], [8.723, 5.237, 21.27], [6.005, 6.742, 17.366], [1.072, 3.485, 23.292], [8.768, -0.012, 23.234], [3.469, 1.732, 21.285], [1.569, 1.857, 13.895], [0.536, 10.043, 18.024], [4.814, 1.828, 17.63], [7.474, 1.734, 22.861], [10.134, -0.012, 21.758], [3.517, 3.481, 23.241], [6.078, 0.146, 17.66], [8.625, 1.715, 19.116], [5.997, 5.236, 21.471], [6.328, 3.489, 23.286], [1.075, 6.982, 23.286], [4.888, 4.987, 17.639], [8.768, 3.487, 23.226], [10.136, 8.741, 13.46], [3.469, 5.231, 21.285], [6.282, 3.428, 17.528], [0.751, 1.736, 21.476], [6.329, 6.987, 23.285], [7.402, 0.029, 19.258], [3.895, 6.999, 16.278], [2.492, 0.369, 12.706], [10.145, 4.279, 14.366], [3.729, -0.112, 14.326], [6.601, -0.023, 15.699], [4.753, 3.458, 19.683], [7.879, 8.807, 15.803], [0.018, 0.193, 12.473], [9.347, 7.06, 9.814], [8.53, 9.328, 11.805], [5.78, 4.958, 14.062], [2.276, 5.243, 17.58], [1.838, 8.467, 17.916], [6.609, 1.493, 14.272], [10.32, 1.419, 15.213], [1.143, 3.083, 16.088], [10.037, 5.87, 15.616], [9.209, 10.125, 14.78], [2.882, 9.036, 15.681], [1.805, 3.892, 14.279], [10.211, 1.649, 17.711], [6.806, 8.671, 17.626]]}, "run_times": ["melt and quench of 2 cells with the learned potential PET-MAD, 64 runs (166 atoms): 2,159 to 4,455 s each on 4 vCPUs (AMD EPYC, Intel Xeon).", "r²SCAN relaxation, 127 runs (166 atoms): 387 to 5,953 s each on 16 vCPUs (AMD EPYC, Intel Xeon).", "HSE06 single point, 4 runs (166 atoms): 468 to 1,099 s each on 16 vCPUs (AMD EPYC, Intel Xeon)."]}